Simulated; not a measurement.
{"material": "amorphous Ta₀.₇Ca₀.₃O₂.₀₅ on 4H-SiC", "family": "amorphous insulators on GaN and silicon carbide", "design": {"channel": "4H-SiC", "host": "Ta", "guest": "Ca", "share": 0.3, "nitrogen": 0}, "what": "one periodic stack of amorphous Ta₀.₇Ca₀.₃O₂.₀₅ and 4H-SiC(0001), with two interfaces", "formula": "Ca9Ta22C120H24O76Si120", "method": "Quenched from the melt with the learned potential PET-MAD, and partly relaxed in r²SCAN with the channel's inner planes held. The barriers use this stack's line-up, HSE06 edges for the channel, and dielectric-dependent PBE0 edges for the vibrating glass. The channel is two mirrored halves, whose backs are capped with hydrogen and face each other across a gap.", "check_against_measurements": {"summary": "Barriers for holes were compared with 18 photoemission values from three groups, mostly of simple oxides on GaN. A change of insulator within one group's values was 0.63 eV off, against 1.03 eV for predicting no change, but among the metal oxides alone it was hardly better than predicting no change. Barriers for electrons failed the same check (1.6 eV off, no better than no change), and oxynitrides, the interface's own dipole and the other properties are unchecked.", "properties": {"barrier for holes": {"bar": "missed, with an error in a change of 0.63 eV, where 0.5 was allowed and predicting no change gives 1.03", "least_change_taken_as_resolved": "0.65 eV"}}, "failed": {"barrier for electrons": "an error in a change of 1.63 eV, against a bar of 0.50 and 1.60 for predicting no change"}}, "known_limit": "Against 12 measured cases on GaN and SiC, ten of this method's conduction edges were within about 0.8 eV, as often high as low. MgO's was about 3 eV too low, and that of an oxide of Al and Ti 1.5 eV too high. So a change in the barrier for electrons between insulators was no better than predicting none.", "caveats": ["By our own rule, a cell is partly crystallised if its cations' strongest Bragg peak is over half a perfect crystal's. Glassy ones have 0.15 to 0.4 of it, and some lie between.", "The hybrid's gaps of these glasses can miss those of real films by about 2 eV either way. Silica's is 9.9 eV against a measured 8.9 (Afanas'ev and Stesmans, 2000), and MgO's barriers on GaN are 2.3 eV for holes and 0.1 for electrons, against a measured 1.2 and 2.8 (Supardan and colleagues, 2019)."], "quench_ps": 13.8, "partly_crystallised": false, "strongest_bragg_peak_of_the_cations": 0.33, "barriers_ev": {"electrons": 0.502, "holes": 2.381}, "r2scan_gap_at_one_k_point_ev": 1.695, "largest_force_left_ev_angstrom": 0.679, "structure_from_learned_potential": {"lattice_angstrom": [[9.228, 5.328, 0.0], [-9.228, 5.328, 0.0], [0.0, 0.0, 48.01]], "sites_fractional": [["Si", 0.9995, 0.4959, 0.5691], ["Si", 0.1632, 0.8307, 0.5706], ["Si", 0.9937, 0.9986, 0.57], ["Si", 0.1621, 0.3285, 0.57], ["Si", 0.3293, 0.6641, 0.5713], ["Si", 0.3326, 0.1713, 0.5723], ["Si", 0.5001, 0.5019, 0.5687], ["Si", 0.6658, 0.8314, 0.5697], ["Si", 0.4921, 0.9918, 0.5733], ["Si", 0.6669, 0.3365, 0.5717], ["Si", 0.8339, 0.6657, 0.5696], ["Si", 0.8299, 0.1618, 0.57], ["C", 0.1652, 0.6656, 0.5571], ["C", 0.3315, 0.0014, 0.5593], ["C", 0.1651, 0.1645, 0.5578], ["C", 0.3304, 0.498, 0.558], ["C", 0.4957, 0.8305, 0.558], ["C", 0.4995, 0.3334, 0.5578], ["C", 0.6671, 0.6648, 0.5564], ["C", 0.8304, 0.9987, 0.556], ["C", 0.6608, 0.164, 0.5601], ["C", 0.8332, 0.4982, 0.5573], ["C", 0.9985, 0.8333, 0.5577], ["C", 0.9971, 0.3288, 0.5566], ["Si", 0.1668, 0.6668, 0.5182], ["Si", 0.3334, 0.0006, 0.5192], ["Si", 0.1666, 0.1662, 0.5184], ["Si", 0.3327, 0.5, 0.5183], ["Si", 0.4988, 0.8331, 0.5187], ["Si", 0.4999, 0.333, 0.5184], ["Si", 0.6669, 0.6664, 0.5178], ["Si", 0.833, 1.0, 0.5178], ["Si", 0.6649, 0.1657, 0.5193], ["Si", 0.833, 0.4995, 0.5182], ["Si", 0.9997, 0.8334, 0.5183], ["Si", 0.9995, 0.3322, 0.5179], ["C", 0.1667, 0.5, 0.5054], ["C", 0.3333, 0.8333, 0.5054], ["C", 0.1667, 1.0, 0.5054], ["C", 0.3333, 0.3333, 0.5054], ["C", 0.5, 0.6667, 0.5054], ["C", 0.5, 0.1667, 0.5054], ["C", 0.6667, 0.5, 0.5054], ["C", 0.8333, 0.8333, 0.5054], ["C", 0.6667, 1.0, 0.5054], ["C", 0.8333, 0.3333, 0.5054], ["C", 0.0, 0.6667, 0.5054], ["C", 0.0, 0.1667, 0.5054], ["Si", 0.1667, 0.5, 0.4659], ["Si", 0.3333, 0.8333, 0.4659], ["Si", 0.1667, 1.0, 0.4659], ["Si", 0.3333, 0.3333, 0.4659], ["Si", 0.5, 0.6667, 0.4659], ["Si", 0.5, 0.1667, 0.4659], ["Si", 0.6667, 0.5, 0.4659], ["Si", 0.8333, 0.8333, 0.4659], ["Si", 0.6667, 1.0, 0.4659], ["Si", 0.8333, 0.3333, 0.4659], ["Si", 0.0, 0.6667, 0.4659], ["Si", 0.0, 0.1667, 0.4659], ["C", 0.1667, 0.6667, 0.4528], ["C", 0.3333, 0.0, 0.4528], ["C", 0.1667, 0.1667, 0.4528], ["C", 0.3333, 0.5, 0.4528], ["C", 0.5, 0.8333, 0.4528], ["C", 0.5, 0.3333, 0.4528], ["C", 0.6667, 0.6667, 0.4528], ["C", 0.8333, 0.0, 0.4528], ["C", 0.6667, 0.1667, 0.4528], ["C", 0.8333, 0.5, 0.4528], ["C", 0.0, 0.8333, 0.4528], ["C", 0.0, 0.3333, 0.4528], ["Si", 0.1667, 0.6667, 0.4135], ["Si", 0.3333, 0.0, 0.4135], ["Si", 0.1667, 0.1667, 0.4135], ["Si", 0.3333, 0.5, 0.4135], ["Si", 0.5, 0.8333, 0.4135], ["Si", 0.5, 0.3333, 0.4135], ["Si", 0.6667, 0.6667, 0.4135], ["Si", 0.8333, 0.0, 0.4135], ["Si", 0.6667, 0.1667, 0.4135], ["Si", 0.8333, 0.5, 0.4135], ["Si", 0.0, 0.8333, 0.4135], ["Si", 0.0, 0.3333, 0.4135], ["C", 1.0, 0.5, 0.4005], ["C", 0.1667, 0.8333, 0.4005], ["C", 0.0, 0.0, 0.4005], ["C", 0.1667, 0.3333, 0.4005], ["C", 0.3333, 0.6667, 0.4005], ["C", 0.3333, 0.1667, 0.4005], ["C", 0.5, 0.5, 0.4005], ["C", 0.6667, 0.8333, 0.4005], ["C", 0.5, 1.0, 0.4005], ["C", 0.6667, 0.3333, 0.4005], ["C", 0.8333, 0.6667, 0.4005], ["C", 0.8333, 0.1667, 0.4005], ["Si", 1.0, 0.5, 0.361], ["Si", 0.1667, 0.8333, 0.361], ["Si", 0.0, 0.0, 0.361], ["Si", 0.1667, 0.3333, 0.361], ["Si", 0.3333, 0.6667, 0.361], ["Si", 0.3333, 0.1667, 0.361], ["Si", 0.5, 0.5, 0.361], ["Si", 0.6667, 0.8333, 0.361], ["Si", 0.5, 1.0, 0.361], ["Si", 0.6667, 0.3333, 0.361], ["Si", 0.8333, 0.6667, 0.361], ["Si", 0.8333, 0.1667, 0.361], ["C", 0.1667, 0.6667, 0.3479], ["C", 0.3333, 0.0, 0.3479], ["C", 0.1667, 0.1667, 0.3479], ["C", 0.3333, 0.5, 0.3479], ["C", 0.5, 0.8333, 0.3479], ["C", 0.5, 0.3333, 0.3479], ["C", 0.6667, 0.6667, 0.3479], ["C", 0.8333, 0.0, 0.3479], ["C", 0.6667, 0.1667, 0.3479], ["C", 0.8333, 0.5, 0.3479], ["C", 0.0, 0.8333, 0.3479], ["C", 0.0, 0.3333, 0.3479], ["H", 0.1667, 0.6667, 0.3256], ["H", 0.3333, 0.0, 0.3256], ["H", 0.1667, 0.1667, 0.3256], ["H", 0.3333, 0.5, 0.3256], ["H", 0.5, 0.8333, 0.3256], ["H", 0.5, 0.3333, 0.3256], ["H", 0.6667, 0.6667, 0.3256], ["H", 0.8333, 0.0, 0.3256], ["H", 0.6667, 0.1667, 0.3256], ["H", 0.8333, 0.5, 0.3256], ["H", 0.0, 0.8333, 0.3256], ["H", 0.0, 0.3333, 0.3256], ["Si", 0.9975, 0.5032, 0.0008], ["Si", 0.1649, 0.8314, 0.0018], ["Si", 0.9989, 0.9995, 0.9994], ["Si", 0.1637, 0.3395, 0.9994], ["Si", 0.3351, 0.6674, 0.0024], ["Si", 0.3264, 0.1623, 0.9966], ["Si", 0.4971, 0.502, 0.9976], ["Si", 0.6667, 0.8399, 0.9994], ["Si", 0.4925, 0.9942, 0.9981], ["Si", 0.6669, 0.3378, 0.9981], ["Si", 0.8284, 0.6675, 0.002], ["Si", 0.8396, 0.1767, 0.9984], ["C", 0.1655, 0.6663, 0.014], ["C", 0.3311, 0.0009, 0.0126], ["C", 0.1646, 0.1694, 0.0115], ["C", 0.3322, 0.4991, 0.0134], ["C", 0.5002, 0.8362, 0.014], ["C", 0.4966, 0.3322, 0.0106], ["C", 0.6623, 0.6692, 0.0129], ["C", 0.8357, 0.0063, 0.0121], ["C", 0.6645, 0.1667, 0.0102], ["C", 0.8307, 0.5007, 0.0138], ["C", 0.9986, 0.834, 0.0137], ["C", 0.9997, 0.3384, 0.0136], ["Si", 0.1663, 0.6664, 0.053], ["Si", 0.3336, 0.0009, 0.052], ["Si", 0.1666, 0.1674, 0.0516], ["Si", 0.3334, 0.4993, 0.0524], ["Si", 0.5005, 0.8343, 0.0526], ["Si", 0.4991, 0.3329, 0.0511], ["Si", 0.6651, 0.6668, 0.0522], ["Si", 0.8341, 0.0015, 0.0518], ["Si", 0.666, 0.1664, 0.0512], ["Si", 0.8324, 0.4995, 0.0527], ["Si", 0.9999, 0.8338, 0.0528], ["Si", 0.9999, 0.3339, 0.0525], ["C", 0.1667, 0.5, 0.0654], ["C", 0.3333, 0.8333, 0.0654], ["C", 0.1667, 1.0, 0.0654], ["C", 0.3333, 0.3333, 0.0654], ["C", 0.5, 0.6667, 0.0654], ["C", 0.5, 0.1667, 0.0654], ["C", 0.6667, 0.5, 0.0654], ["C", 0.8333, 0.8333, 0.0654], ["C", 0.6667, 1.0, 0.0654], ["C", 0.8333, 0.3333, 0.0654], ["C", 0.0, 0.6667, 0.0654], ["C", 0.0, 0.1667, 0.0654], ["Si", 0.1667, 0.5, 0.1049], ["Si", 0.3333, 0.8333, 0.1049], ["Si", 0.1667, 1.0, 0.1049], ["Si", 0.3333, 0.3333, 0.1049], ["Si", 0.5, 0.6667, 0.1049], ["Si", 0.5, 0.1667, 0.1049], ["Si", 0.6667, 0.5, 0.1049], ["Si", 0.8333, 0.8333, 0.1049], ["Si", 0.6667, 1.0, 0.1049], ["Si", 0.8333, 0.3333, 0.1049], ["Si", 0.0, 0.6667, 0.1049], ["Si", 0.0, 0.1667, 0.1049], ["C", 0.1667, 0.6667, 0.118], ["C", 0.3333, 0.0, 0.118], ["C", 0.1667, 0.1667, 0.118], ["C", 0.3333, 0.5, 0.118], ["C", 0.5, 0.8333, 0.118], ["C", 0.5, 0.3333, 0.118], ["C", 0.6667, 0.6667, 0.118], ["C", 0.8333, 0.0, 0.118], ["C", 0.6667, 0.1667, 0.118], ["C", 0.8333, 0.5, 0.118], ["C", 0.0, 0.8333, 0.118], ["C", 0.0, 0.3333, 0.118], ["Si", 0.1667, 0.6667, 0.1573], ["Si", 0.3333, 0.0, 0.1573], ["Si", 0.1667, 0.1667, 0.1573], ["Si", 0.3333, 0.5, 0.1573], ["Si", 0.5, 0.8333, 0.1573], ["Si", 0.5, 0.3333, 0.1573], ["Si", 0.6667, 0.6667, 0.1573], ["Si", 0.8333, 0.0, 0.1573], ["Si", 0.6667, 0.1667, 0.1573], ["Si", 0.8333, 0.5, 0.1573], ["Si", 0.0, 0.8333, 0.1573], ["Si", 0.0, 0.3333, 0.1573], ["C", 1.0, 0.5, 0.1703], ["C", 0.1667, 0.8333, 0.1703], ["C", 0.0, 0.0, 0.1703], ["C", 0.1667, 0.3333, 0.1703], ["C", 0.3333, 0.6667, 0.1703], ["C", 0.3333, 0.1667, 0.1703], ["C", 0.5, 0.5, 0.1703], ["C", 0.6667, 0.8333, 0.1703], ["C", 0.5, 1.0, 0.1703], ["C", 0.6667, 0.3333, 0.1703], ["C", 0.8333, 0.6667, 0.1703], ["C", 0.8333, 0.1667, 0.1703], ["Si", 1.0, 0.5, 0.2098], ["Si", 0.1667, 0.8333, 0.2098], ["Si", 0.0, 0.0, 0.2098], ["Si", 0.1667, 0.3333, 0.2098], ["Si", 0.3333, 0.6667, 0.2098], ["Si", 0.3333, 0.1667, 0.2098], ["Si", 0.5, 0.5, 0.2098], ["Si", 0.6667, 0.8333, 0.2098], ["Si", 0.5, 1.0, 0.2098], ["Si", 0.6667, 0.3333, 0.2098], ["Si", 0.8333, 0.6667, 0.2098], ["Si", 0.8333, 0.1667, 0.2098], ["C", 0.1667, 0.6667, 0.2229], ["C", 0.3333, 0.0, 0.2229], ["C", 0.1667, 0.1667, 0.2229], ["C", 0.3333, 0.5, 0.2229], ["C", 0.5, 0.8333, 0.2229], ["C", 0.5, 0.3333, 0.2229], ["C", 0.6667, 0.6667, 0.2229], ["C", 0.8333, 0.0, 0.2229], ["C", 0.6667, 0.1667, 0.2229], ["C", 0.8333, 0.5, 0.2229], ["C", 0.0, 0.8333, 0.2229], ["C", 0.0, 0.3333, 0.2229], ["H", 0.1667, 0.6667, 0.2452], ["H", 0.3333, 0.0, 0.2452], ["H", 0.1667, 0.1667, 0.2452], ["H", 0.3333, 0.5, 0.2452], ["H", 0.5, 0.8333, 0.2452], ["H", 0.5, 0.3333, 0.2452], ["H", 0.6667, 0.6667, 0.2452], ["H", 0.8333, 0.0, 0.2452], ["H", 0.6667, 0.1667, 0.2452], ["H", 0.8333, 0.5, 0.2452], ["H", 0.0, 0.8333, 0.2452], ["H", 0.0, 0.3333, 0.2452], ["O", 0.182, 0.5949, 0.9235], ["Ta", 0.1397, 0.4855, 0.6302], ["O", 0.8088, 0.9314, 0.9088], ["Ta", 0.0968, 0.9133, 0.939], ["O", 0.0952, 0.8726, 0.7333], ["O", 0.9838, 0.1442, 0.8615], ["O", 0.1879, 0.0199, 0.8415], ["Ta", 0.9658, 0.879, 0.762], ["O", 0.1594, 0.8233, 0.6045], ["O", 0.0026, 0.9774, 0.9652], ["O", 0.2045, 0.6731, 0.7003], ["O", 0.8012, 0.6965, 0.7744], ["O", 0.957, 0.7487, 0.684], ["O", 0.7596, 0.4925, 0.8117], ["Ta", 0.0504, 0.7002, 0.7154], ["O", 0.6666, 0.5171, 0.9171], ["O", 0.7322, 0.6837, 0.6508], ["O", 0.4647, 0.8213, 0.916], ["Ta", 0.557, 0.4768, 0.8809], ["O", 0.2533, 0.9527, 0.6524], ["O", 0.4888, 0.5052, 0.964], ["O", 0.415, 0.8095, 0.6644], ["O", 0.4327, 0.2863, 0.887], ["Ca", 0.0108, 0.8564, 0.6381], ["O", 0.9992, 0.3131, 0.6483], ["O", 0.9534, 0.0347, 0.7697], ["Ca", 0.2933, 0.6452, 0.8796], ["O", 0.8208, 0.6609, 0.9682], ["O", 0.2476, 0.4502, 0.8483], ["O", 0.6706, 0.8577, 0.9662], ["O", 0.8331, 0.6594, 0.604], ["O", 0.4654, 0.3251, 0.731], ["O", 0.1217, 0.131, 0.6452], ["O", 0.9589, 0.7396, 0.9244], ["O", 0.2989, 0.4567, 0.6463], ["O", 0.0328, 0.2967, 0.8115], ["O", 0.1266, 0.3182, 0.9121], ["Ta", 0.3992, 0.7108, 0.7006], ["Ca", 0.6738, 0.026, 0.9373], ["O", 0.1355, 0.6616, 0.753], ["O", 0.3021, 0.1425, 0.9628], ["O", 0.8852, 0.5442, 0.7266], ["O", 0.869, 0.2014, 0.9131], ["Ca", 0.6155, 0.6988, 0.9336], ["O", 0.4706, 0.9682, 0.9642], ["O", 0.3086, 0.2403, 0.6797], ["O", 0.2891, 0.2827, 0.804], ["Ta", 0.9676, 0.104, 0.9004], ["Ta", 0.3558, 0.4614, 0.8149], ["O", 0.0963, 0.9073, 0.7909], ["Ta", 0.4509, 0.4002, 0.6991], ["Ta", 0.9477, 0.1267, 0.6318], ["O", 0.3405, 0.202, 0.6063], ["Ta", 0.816, 0.5283, 0.9401], ["O", 0.6013, 0.7704, 0.6903], ["O", 0.1467, 0.6466, 0.6466], ["O", 0.7983, 0.823, 0.8245], ["O", 0.5112, 0.5099, 0.6038], ["Ta", 0.3148, 0.7806, 0.94], ["O", 0.008, 0.6993, 0.8298], ["O", 0.9823, 0.0013, 0.6037], ["Ca", 0.0424, 0.0776, 0.8143], ["O", 0.0088, 0.4815, 0.6026], ["O", 0.1651, 0.8217, 0.9673], ["O", 0.3648, 0.5193, 0.7047], ["O", 0.3391, 0.6733, 0.9689], ["O", 0.5293, 0.5807, 0.7903], ["O", 0.5261, 0.3983, 0.6549], ["O", 0.8633, 0.207, 0.9643], ["O", 0.6721, 0.369, 0.6057], ["O", 0.9888, 0.5049, 0.9663], ["Ca", 0.3207, 0.3265, 0.9362], ["O", 0.6904, 0.3652, 0.9638], ["O", 0.6577, 0.551, 0.7039], ["O", 0.1543, 0.3227, 0.6043], ["O", 0.0596, 0.5276, 0.8582], ["O", 0.6709, 0.8264, 0.6022], ["Ta", 0.8752, 0.508, 0.8444], ["O", 0.8376, 0.837, 0.7255], ["Ta", 0.0164, 0.3741, 0.9369], ["Ta", 0.7037, 0.6435, 0.811], ["O", 0.3102, 0.652, 0.6056], ["O", 0.4673, 0.5709, 0.8949], ["O", 0.8356, 0.9812, 0.6557], ["O", 0.3224, 0.8571, 0.7954], ["O", 0.8982, 0.4434, 0.9177], ["Ta", 0.1891, 0.8644, 0.8252], ["O", 0.1204, 0.0571, 0.9102], ["O", 0.7596, 0.5397, 0.8681], ["O", 0.8335, 0.1516, 0.6038], ["O", 0.2758, 0.5569, 0.7907], ["O", 0.4299, 0.7789, 0.738], ["Ta", 0.3023, 0.7166, 0.7707], ["O", 0.4626, 0.9612, 0.6074], ["O", 0.2579, 0.909, 0.9195], ["O", 0.1534, 0.3557, 0.9651], ["Ca", 0.6086, 0.8214, 0.6429], ["Ta", 0.6606, 0.5213, 0.6259], ["Ta", 0.3074, 0.286, 0.6401], ["O", 0.8307, 0.312, 0.8438], ["Ta", 0.0264, 0.3344, 0.8469], ["O", 0.2963, 0.846, 0.8541], ["Ta", 0.7703, 0.7431, 0.693], ["Ca", 0.6874, 0.4796, 0.7518], ["O", 0.5334, 0.5163, 0.8403], ["Ta", 0.3038, 0.8413, 0.6343], ["Ca", 0.3054, 0.0421, 0.8812]]}, "structure_after_r2scan": {"lattice_angstrom": [[9.228, 5.328, 0.0], [-9.228, 5.328, 0.0], [0.0, 0.0, 48.01]], "sites_fractional": [["Si", 0.9995, 0.4934, 0.5693], ["Si", 0.166, 0.8296, 0.5701], ["Si", 0.9977, 0.9978, 0.5701], ["Si", 0.1616, 0.3265, 0.5696], ["Si", 0.3286, 0.6618, 0.5708], ["Si", 0.3346, 0.1679, 0.5719], ["Si", 0.4937, 0.4938, 0.5687], ["Si", 0.6639, 0.818, 0.5719], ["Si", 0.4966, 0.9917, 0.5733], ["Si", 0.6682, 0.3424, 0.5726], ["Si", 0.8396, 0.6652, 0.5687], ["Si", 0.8294, 0.1566, 0.5721], ["C", 0.1651, 0.6633, 0.557], ["C", 0.3343, 0.999, 0.5592], ["C", 0.1664, 0.1633, 0.5577], ["C", 0.3284, 0.4959, 0.5576], ["C", 0.4998, 0.8281, 0.559], ["C", 0.4988, 0.3303, 0.5574], ["C", 0.6659, 0.6575, 0.557], ["C", 0.8274, 0.9914, 0.558], ["C", 0.6641, 0.166, 0.5618], ["C", 0.8359, 0.4975, 0.557], ["C", 0.0023, 0.8342, 0.5572], ["C", 0.9948, 0.3242, 0.5573], ["Si", 0.1664, 0.6661, 0.5181], ["Si", 0.3339, 0.0, 0.519], ["Si", 0.1667, 0.1658, 0.5183], ["Si", 0.3323, 0.4994, 0.5181], ["Si", 0.4998, 0.8325, 0.519], ["Si", 0.5001, 0.3324, 0.5182], ["Si", 0.6665, 0.665, 0.5179], ["Si", 0.832, 0.9984, 0.5186], ["Si", 0.6659, 0.1665, 0.5197], ["Si", 0.8334, 0.499, 0.518], ["Si", 0.0005, 0.8337, 0.518], ["Si", 0.9985, 0.3308, 0.5182], ["C", 0.1667, 0.5, 0.5054], ["C", 0.3333, 0.8333, 0.5054], ["C", 0.1667, 1.0, 0.5054], ["C", 0.3333, 0.3333, 0.5054], ["C", 0.5, 0.6667, 0.5054], ["C", 0.5, 0.1667, 0.5054], ["C", 0.6667, 0.5, 0.5054], ["C", 0.8333, 0.8333, 0.5054], ["C", 0.6667, 1.0, 0.5054], ["C", 0.8333, 0.3333, 0.5054], ["C", 0.0, 0.6667, 0.5054], ["C", 0.0, 0.1667, 0.5054], ["Si", 0.1667, 0.5, 0.4659], ["Si", 0.3333, 0.8333, 0.4659], ["Si", 0.1667, 1.0, 0.4659], ["Si", 0.3333, 0.3333, 0.4659], ["Si", 0.5, 0.6667, 0.4659], ["Si", 0.5, 0.1667, 0.4659], ["Si", 0.6667, 0.5, 0.4659], ["Si", 0.8333, 0.8333, 0.4659], ["Si", 0.6667, 1.0, 0.4659], ["Si", 0.8333, 0.3333, 0.4659], ["Si", 0.0, 0.6667, 0.4659], ["Si", 0.0, 0.1667, 0.4659], ["C", 0.1667, 0.6667, 0.4528], ["C", 0.3333, 0.0, 0.4528], ["C", 0.1667, 0.1667, 0.4528], ["C", 0.3333, 0.5, 0.4528], ["C", 0.5, 0.8333, 0.4528], ["C", 0.5, 0.3333, 0.4528], ["C", 0.6667, 0.6667, 0.4528], ["C", 0.8333, 0.0, 0.4528], ["C", 0.6667, 0.1667, 0.4528], ["C", 0.8333, 0.5, 0.4528], ["C", 0.0, 0.8333, 0.4528], ["C", 0.0, 0.3333, 0.4528], ["Si", 0.1667, 0.6667, 0.4135], ["Si", 0.3333, 0.0, 0.4135], ["Si", 0.1667, 0.1667, 0.4135], ["Si", 0.3333, 0.5, 0.4135], ["Si", 0.5, 0.8333, 0.4135], ["Si", 0.5, 0.3333, 0.4135], ["Si", 0.6667, 0.6667, 0.4135], ["Si", 0.8333, 0.0, 0.4135], ["Si", 0.6667, 0.1667, 0.4135], ["Si", 0.8333, 0.5, 0.4135], ["Si", 0.0, 0.8333, 0.4135], ["Si", 0.0, 0.3333, 0.4135], ["C", 1.0, 0.5, 0.4005], ["C", 0.1667, 0.8333, 0.4005], ["C", 0.0, 0.0, 0.4005], ["C", 0.1667, 0.3333, 0.4005], ["C", 0.3333, 0.6667, 0.4005], ["C", 0.3333, 0.1667, 0.4005], ["C", 0.5, 0.5, 0.4005], ["C", 0.6667, 0.8333, 0.4005], ["C", 0.5, 1.0, 0.4005], ["C", 0.6667, 0.3333, 0.4005], ["C", 0.8333, 0.6667, 0.4005], ["C", 0.8333, 0.1667, 0.4005], ["Si", 1.0, 0.5, 0.361], ["Si", 0.1667, 0.8333, 0.361], ["Si", 0.0, 0.0, 0.361], ["Si", 0.1667, 0.3333, 0.361], ["Si", 0.3333, 0.6667, 0.361], ["Si", 0.3333, 0.1667, 0.361], ["Si", 0.5, 0.5, 0.361], ["Si", 0.6667, 0.8333, 0.361], ["Si", 0.5, 1.0, 0.361], ["Si", 0.6667, 0.3333, 0.361], ["Si", 0.8333, 0.6667, 0.361], ["Si", 0.8333, 0.1667, 0.361], ["C", 0.1667, 0.6667, 0.3479], ["C", 0.3333, 0.0, 0.3479], ["C", 0.1667, 0.1667, 0.3479], ["C", 0.3333, 0.5, 0.3479], ["C", 0.5, 0.8333, 0.3479], ["C", 0.5, 0.3333, 0.3479], ["C", 0.6667, 0.6667, 0.3479], ["C", 0.8333, 0.0, 0.3479], ["C", 0.6667, 0.1667, 0.3479], ["C", 0.8333, 0.5, 0.3479], ["C", 0.0, 0.8333, 0.3479], ["C", 0.0, 0.3333, 0.3479], ["H", 0.1667, 0.6667, 0.3256], ["H", 0.3333, 0.0, 0.3256], ["H", 0.1667, 0.1667, 0.3256], ["H", 0.3333, 0.5, 0.3256], ["H", 0.5, 0.8333, 0.3256], ["H", 0.5, 0.3333, 0.3256], ["H", 0.6667, 0.6667, 0.3256], ["H", 0.8333, 0.0, 0.3256], ["H", 0.6667, 0.1667, 0.3256], ["H", 0.8333, 0.5, 0.3256], ["H", 0.0, 0.8333, 0.3256], ["H", 0.0, 0.3333, 0.3256], ["Si", 0.9999, 0.5036, 0.0013], ["Si", 0.1676, 0.8318, 0.0023], ["Si", 0.0007, 0.999, 0.9998], ["Si", 0.166, 0.3394, 1.0], ["Si", 0.3367, 0.6678, 0.0031], ["Si", 0.3284, 0.1622, 0.9973], ["Si", 0.4992, 0.5022, 0.9981], ["Si", 0.6682, 0.8391, 0.9998], ["Si", 0.4956, 0.995, 0.9987], ["Si", 0.6689, 0.3383, 0.9983], ["Si", 0.83, 0.6673, 0.0021], ["Si", 0.8417, 0.1768, 0.9988], ["C", 0.1673, 0.6666, 0.0143], ["C", 0.3335, 0.0011, 0.0129], ["C", 0.166, 0.1692, 0.0118], ["C", 0.3343, 0.4995, 0.0136], ["C", 0.5022, 0.8363, 0.0142], ["C", 0.4985, 0.3323, 0.0107], ["C", 0.6644, 0.6692, 0.0131], ["C", 0.8373, 0.0059, 0.0121], ["C", 0.6667, 0.1675, 0.0103], ["C", 0.8326, 0.501, 0.0138], ["C", 0.0002, 0.8334, 0.0137], ["C", 0.0016, 0.3385, 0.0138], ["Si", 0.1664, 0.6663, 0.0531], ["Si", 0.334, 0.0008, 0.0522], ["Si", 0.1666, 0.1673, 0.0517], ["Si", 0.3337, 0.4993, 0.0525], ["Si", 0.5008, 0.8343, 0.0527], ["Si", 0.4995, 0.3328, 0.0512], ["Si", 0.6653, 0.6667, 0.0522], ["Si", 0.8343, 0.0015, 0.0519], ["Si", 0.6663, 0.1665, 0.0513], ["Si", 0.8327, 0.4995, 0.0527], ["Si", 1.0, 0.8335, 0.0528], ["Si", 0.0002, 0.3339, 0.0527], ["C", 0.1667, 0.5, 0.0654], ["C", 0.3333, 0.8333, 0.0654], ["C", 0.1667, 1.0, 0.0654], ["C", 0.3333, 0.3333, 0.0654], ["C", 0.5, 0.6667, 0.0654], ["C", 0.5, 0.1667, 0.0654], ["C", 0.6667, 0.5, 0.0654], ["C", 0.8333, 0.8333, 0.0654], ["C", 0.6667, 1.0, 0.0654], ["C", 0.8333, 0.3333, 0.0654], ["C", 0.0, 0.6667, 0.0654], ["C", 0.0, 0.1667, 0.0654], ["Si", 0.1667, 0.5, 0.1049], ["Si", 0.3333, 0.8333, 0.1049], ["Si", 0.1667, 1.0, 0.1049], ["Si", 0.3333, 0.3333, 0.1049], ["Si", 0.5, 0.6667, 0.1049], ["Si", 0.5, 0.1667, 0.1049], ["Si", 0.6667, 0.5, 0.1049], ["Si", 0.8333, 0.8333, 0.1049], ["Si", 0.6667, 1.0, 0.1049], ["Si", 0.8333, 0.3333, 0.1049], ["Si", 0.0, 0.6667, 0.1049], ["Si", 0.0, 0.1667, 0.1049], ["C", 0.1667, 0.6667, 0.118], ["C", 0.3333, 0.0, 0.118], ["C", 0.1667, 0.1667, 0.118], ["C", 0.3333, 0.5, 0.118], ["C", 0.5, 0.8333, 0.118], ["C", 0.5, 0.3333, 0.118], ["C", 0.6667, 0.6667, 0.118], ["C", 0.8333, 0.0, 0.118], ["C", 0.6667, 0.1667, 0.118], ["C", 0.8333, 0.5, 0.118], ["C", 0.0, 0.8333, 0.118], ["C", 0.0, 0.3333, 0.118], ["Si", 0.1667, 0.6667, 0.1573], ["Si", 0.3333, 0.0, 0.1573], ["Si", 0.1667, 0.1667, 0.1573], ["Si", 0.3333, 0.5, 0.1573], ["Si", 0.5, 0.8333, 0.1573], ["Si", 0.5, 0.3333, 0.1573], ["Si", 0.6667, 0.6667, 0.1573], ["Si", 0.8333, 0.0, 0.1573], ["Si", 0.6667, 0.1667, 0.1573], ["Si", 0.8333, 0.5, 0.1573], ["Si", 0.0, 0.8333, 0.1573], ["Si", 0.0, 0.3333, 0.1573], ["C", 1.0, 0.5, 0.1703], ["C", 0.1667, 0.8333, 0.1703], ["C", 0.0, 0.0, 0.1703], ["C", 0.1667, 0.3333, 0.1703], ["C", 0.3333, 0.6667, 0.1703], ["C", 0.3333, 0.1667, 0.1703], ["C", 0.5, 0.5, 0.1703], ["C", 0.6667, 0.8333, 0.1703], ["C", 0.5, 1.0, 0.1703], ["C", 0.6667, 0.3333, 0.1703], ["C", 0.8333, 0.6667, 0.1703], ["C", 0.8333, 0.1667, 0.1703], ["Si", 1.0, 0.5, 0.2098], ["Si", 0.1667, 0.8333, 0.2098], ["Si", 0.0, 0.0, 0.2098], ["Si", 0.1667, 0.3333, 0.2098], ["Si", 0.3333, 0.6667, 0.2098], ["Si", 0.3333, 0.1667, 0.2098], ["Si", 0.5, 0.5, 0.2098], ["Si", 0.6667, 0.8333, 0.2098], ["Si", 0.5, 1.0, 0.2098], ["Si", 0.6667, 0.3333, 0.2098], ["Si", 0.8333, 0.6667, 0.2098], ["Si", 0.8333, 0.1667, 0.2098], ["C", 0.1667, 0.6667, 0.2229], ["C", 0.3333, 0.0, 0.2229], ["C", 0.1667, 0.1667, 0.2229], ["C", 0.3333, 0.5, 0.2229], ["C", 0.5, 0.8333, 0.2229], ["C", 0.5, 0.3333, 0.2229], ["C", 0.6667, 0.6667, 0.2229], ["C", 0.8333, 0.0, 0.2229], ["C", 0.6667, 0.1667, 0.2229], ["C", 0.8333, 0.5, 0.2229], ["C", 0.0, 0.8333, 0.2229], ["C", 0.0, 0.3333, 0.2229], ["H", 0.1667, 0.6667, 0.2452], ["H", 0.3333, 0.0, 0.2452], ["H", 0.1667, 0.1667, 0.2452], ["H", 0.3333, 0.5, 0.2452], ["H", 0.5, 0.8333, 0.2452], ["H", 0.5, 0.3333, 0.2452], ["H", 0.6667, 0.6667, 0.2452], ["H", 0.8333, 0.0, 0.2452], ["H", 0.6667, 0.1667, 0.2452], ["H", 0.8333, 0.5, 0.2452], ["H", 0.0, 0.8333, 0.2452], ["H", 0.0, 0.3333, 0.2452], ["O", 0.1919, 0.5965, 0.9243], ["Ta", 0.145, 0.4907, 0.63], ["O", 0.8272, 0.9342, 0.908], ["Ta", 0.1075, 0.9185, 0.9398], ["O", 0.1214, 0.8969, 0.7346], ["O", 0.011, 0.1568, 0.8601], ["O", 0.2203, 0.0227, 0.8409], ["Ta", 0.9804, 0.8876, 0.7622], ["O", 0.1692, 0.8262, 0.6042], ["O", 0.0067, 0.9755, 0.9656], ["O", 0.2483, 0.7233, 0.6992], ["O", 0.8116, 0.7065, 0.7728], ["O", 0.994, 0.7977, 0.684], ["O", 0.7842, 0.5005, 0.8097], ["Ta", 0.0861, 0.7372, 0.713], ["O", 0.6854, 0.5197, 0.9158], ["O", 0.7658, 0.7111, 0.65], ["O", 0.4757, 0.8221, 0.9169], ["Ta", 0.5741, 0.4752, 0.8799], ["O", 0.271, 0.9527, 0.6529], ["O", 0.4936, 0.5045, 0.9643], ["O", 0.4351, 0.8104, 0.6597], ["O", 0.443, 0.2893, 0.8881], ["Ca", 0.0303, 0.8643, 0.637], ["O", 0.0084, 0.3175, 0.6491], ["O", 0.9776, 0.0458, 0.7727], ["Ca", 0.319, 0.6511, 0.8817], ["O", 0.8206, 0.6581, 0.9682], ["O", 0.2842, 0.4686, 0.8498], ["O", 0.674, 0.8551, 0.9665], ["O", 0.8569, 0.6767, 0.6028], ["O", 0.5225, 0.3542, 0.7249], ["O", 0.156, 0.1565, 0.6452], ["O", 0.9714, 0.741, 0.9259], ["O", 0.3047, 0.4654, 0.6456], ["O", 0.1262, 0.3308, 0.8105], ["O", 0.1378, 0.3182, 0.9124], ["Ta", 0.4349, 0.7369, 0.6985], ["Ca", 0.6837, 0.0239, 0.9378], ["O", 0.1616, 0.6838, 0.7515], ["O", 0.3041, 0.1402, 0.9635], ["O", 0.9222, 0.5734, 0.7215], ["O", 0.8806, 0.1986, 0.9134], ["Ca", 0.6338, 0.6965, 0.9345], ["O", 0.4776, 0.9691, 0.9646], ["O", 0.3557, 0.271, 0.6762], ["O", 0.3392, 0.2879, 0.8031], ["Ta", 0.9829, 0.1078, 0.8995], ["Ta", 0.3636, 0.459, 0.8126], ["O", 0.104, 0.8999, 0.7918], ["Ta", 0.4985, 0.4375, 0.6949], ["Ta", 0.9825, 0.1418, 0.6325], ["O", 0.3471, 0.1948, 0.6059], ["Ta", 0.8273, 0.5277, 0.9407], ["O", 0.6379, 0.8294, 0.6885], ["O", 0.1514, 0.6485, 0.6476], ["O", 0.8066, 0.8011, 0.8284], ["O", 0.4837, 0.4915, 0.6041], ["Ta", 0.3246, 0.7838, 0.9407], ["O", 0.0415, 0.6926, 0.8303], ["O", 0.9957, 0.0052, 0.6042], ["Ca", 0.1014, 0.098, 0.8128], ["O", 0.0074, 0.4808, 0.6031], ["O", 0.1712, 0.8226, 0.9677], ["O", 0.4014, 0.5478, 0.7019], ["O", 0.341, 0.6733, 0.9695], ["O", 0.5375, 0.5852, 0.7902], ["O", 0.5628, 0.4407, 0.6526], ["O", 0.8678, 0.2073, 0.9646], ["O", 0.6756, 0.3989, 0.6052], ["O", 0.9927, 0.5049, 0.9667], ["Ca", 0.3316, 0.3263, 0.9366], ["O", 0.6941, 0.3657, 0.9639], ["O", 0.6923, 0.6075, 0.7012], ["O", 0.1532, 0.3213, 0.6042], ["O", 0.0698, 0.5126, 0.8628], ["O", 0.6595, 0.7801, 0.6048], ["Ta", 0.8999, 0.5029, 0.8418], ["O", 0.8698, 0.8746, 0.7247], ["Ta", 0.024, 0.3721, 0.9374], ["Ta", 0.7124, 0.636, 0.8102], ["O", 0.3078, 0.6506, 0.6051], ["O", 0.494, 0.578, 0.8945], ["O", 0.8781, 0.9926, 0.6582], ["O", 0.3525, 0.8753, 0.7951], ["O", 0.9063, 0.4394, 0.9183], ["Ta", 0.2183, 0.865, 0.8247], ["O", 0.134, 0.0621, 0.9105], ["O", 0.7658, 0.4964, 0.8665], ["O", 0.8326, 0.1347, 0.6066], ["O", 0.2998, 0.5791, 0.7892], ["O", 0.4595, 0.7942, 0.7368], ["Ta", 0.3291, 0.7363, 0.7686], ["O", 0.4809, 0.964, 0.6079], ["O", 0.2704, 0.9143, 0.9204], ["O", 0.1581, 0.355, 0.9656], ["Ca", 0.648, 0.9067, 0.6384], ["Ta", 0.6739, 0.5707, 0.622], ["Ta", 0.3438, 0.3148, 0.6372], ["O", 0.8858, 0.3234, 0.8318], ["Ta", 0.0696, 0.3475, 0.8457], ["O", 0.3159, 0.8444, 0.8549], ["Ta", 0.8103, 0.8038, 0.6899], ["Ca", 0.7308, 0.5009, 0.7474], ["O", 0.5499, 0.513, 0.8392], ["Ta", 0.3125, 0.8393, 0.6332], ["Ca", 0.3235, 0.0449, 0.882]]}, "definitions": "The barrier for holes is the channel's valence edge less the insulator's, and that for electrons is the insulator's conduction edge less the channel's. By our own rule, the glass's valence edge passes over one filled level for every 20 anions, which in oxides usually puts it 0.2 to 0.7 eV under the highest, and with nitrogen can put it further. Its conduction edge passes over up to as many empty levels that are spread over fewer than ten atoms.", "run_times": ["r²SCAN and HSE06 on the channel's crystal (8 atoms): 8 s on 16 vCPUs (Intel Xeon).", "melt, quench and vibrations of the glass with PET-MAD, 6 runs (104 atoms): 1,608 to 1,800 s each on 4 vCPUs (AMD EPYC).", "r²SCAN relaxation of the glass in the DFT code, 6 runs (104 atoms): 127 to 1,175 s each on 16 vCPUs (AMD EPYC, Intel Xeon).", "levels of the glass in the DFT code, once with HSE06 and twice with dielectric-dependent PBE0, 6 runs (104 atoms): 307 to 960 s each on 16 vCPUs (AMD EPYC, Intel Xeon).", "melt and quench of the insulator on the channel with PET-MAD, 10 runs (275 atoms): 1,009 to 2,356 s each on 16 vCPUs (AMD EPYC).", "r²SCAN relaxation of the stack in the DFT code, 10 runs (371 atoms): 223 to 1,055 s each on 16 vCPUs (AMD EPYC, Intel Xeon)."]}